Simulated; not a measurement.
{"formula": "Cs2Pd3Se4", "space_group": "Fmmm", "property": "relaxed structure and formation energy", "method": {"name": "r²SCAN+rVV10", "program": "dft", "known_error": "On compounds with a large volume per atom in our tests, it missed measured formation enthalpies by 0.06 eV per atom and volumes by 1.7% on average. Its competing phases and elements may have used one too. Put on one zero, their energies agreed within 0.13 meV per atom in nine of ten, but about one magnetic run in fifty ended in another state."}, "notes": ["A learned potential took the relaxation's first steps, and DFT finished it. No distortion of lower symmetry was looked for, except any that an order of spins or orbitals brings, so the crystal may be unstable against one.", "The hull is built from a list of measured and predicted phases of these elements, in the same method. Most of those were relaxed by a learned potential and then loosely by DFT, which in a few left the potential's cell as it was.", "In our tests the cohesive energies of 22 transition metals missed by 0.4 eV per atom on average, and a compound carries its elements' errors in proportion.", "A label such as Pd1 counts that element's sites, in the structure's order.", "The formation energy is relative to bcc Cs, fcc Pd (ferromagnetic in r²SCAN+rVV10, unlike the real metal; the moments lower that metal by about 10 meV per Pd atom) and trigonal Se.", "The gap in r²SCAN+rVV10 is typically 20 to 30% too narrow, by our tests."], "values": {"formation_energy_eV_per_atom": -0.857, "energy_above_hull_meV_per_atom": 0, "cohesive_energy_eV_per_atom": 3.71, "band_gap_eV": 1.2, "gap_is_direct": false, "least_direct_gap_eV": 1.3, "density_g_per_cm3": 5.89, "volume_Å3_per_atom": 28.2, "magnetic_order": "none", "dimensions_of_bonding": 3, "is_polar": false, "nearest_neighbours_Å": {"Pd–Se": 2.47, "Cs–Se": 3.73}, "neighbours": {"Cs": "8 Se (2 at 3.73, 2 at 3.75 and 4 at 3.78 Å)", "Pd1": "4 Se at 2.47 Å [PdSe₄ square, angles 82 to 98°]", "Pd2": "4 Se at 2.47 Å [PdSe₄ square, angles 82 to 98°]", "Se": "3 Pd at 2.47 Å and 4 Cs (1 at 3.73, 1 at 3.75 and 2 at 3.78 Å)"}, "shortest_distances_of_other_pairs_Å": {"Pd–Pd": 3.22, "Cs–Pd": 3.88}, "lowest_mixture_of_other_formulas": [{"formula": "CsPd2Se3", "space_group": "R-3m", "share_of_atoms": 0.615, "formation_energy_eV_per_atom": -0.719, "structure_is_by_analogy": true}, {"formula": "Cs2PdSe2", "space_group": "Immm", "share_of_atoms": 0.299, "formation_energy_eV_per_atom": -1.077, "structure_is_by_analogy": true}, {"formula": "Pd4Se", "space_group": "P-42_1c", "share_of_atoms": 0.086, "formation_energy_eV_per_atom": -0.178, "structure_is_from": "the Materials Project"}], "energy_above_that_mixture_meV_per_atom": -77}, "structure": {"cell": {"a": 6.489, "b": 11.108, "c": 14.085}, "sites": [["Cs", "8i", 0, 0, 0.346], ["Pd", "4a", 0, 0, 0], ["Pd", "8e", 0.25, 0.25, 0], ["Se", "16m", 0, 0.1677, 0.1152]], "relaxed_in": "r²SCAN+rVV10", "before_relaxation": {"source": "a calculated one from the Materials Project", "space_group": "Fmmm", "cell": {"a": 6.564, "b": 11.165, "c": 14.557}, "sites": [["Cs", "8i", 0, 0, 0.3462], ["Pd", "4a", 0, 0, 0], ["Pd", "8e", 0.25, 0.25, 0], ["Se", "16m", 0, 0.1678, 0.1109]]}}, "notes_on_the_results": {"notes": ["Through its 4 Se, each Pd shares edges with 4 Pd. That count leaves out Cs.", "An estimate puts this formula's other structure higher. It rests on a stored DFT result in the DFT code's r²SCAN, shifted by a fit to the scale of the DFT code's r²SCAN+rVV10. Only the shift depends on a structure that a learned potential relaxed. The nearest is in space group Fddd, and is estimated to lie about 5 meV per atom higher.", "The relaxed crystal is itself among the listed phases, one from the Materials Project, and the Materials Project or the COD lists a sample in its space group.", "No moments survive from a start with parallel spins.", "The band gap is indirect, from the zone-boundary point k = (0, 1, 1) to a point near k = (0.41, 0.01, 1). The least direct gap lies at a point near k = (0, 0.86, 1). Here k is in the reciprocal axes of the conventional cell."]}, "run_times": {"relaxation_and_ground_state": ["r²SCAN+rVV10 single point, 2 runs (9 atoms): 8 s (32 k-points, spin-polarised) and 18 s (189 k-points) on 4 vCPUs (AMD EPYC).", "r²SCAN+rVV10 relaxation (9 atoms, 32 k-points, 5 steps): 15 s on 4 vCPUs (AMD EPYC).", "r²SCAN+rVV10 single point with band energies (9 atoms, 32 k-points, bands at 74 k-points): 6 s on 16 vCPUs (AMD EPYC).", "r²SCAN+rVV10 single point with band energies, 2 runs (9 atoms, 32 k-points): 16 s (bands at 32 k-points) and 20 s (bands at 51 k-points) on 4 vCPUs (AMD EPYC).", "Together these used 6.7 vCPU-minutes."]}}